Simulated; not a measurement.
{"formula": "ThNiAl", "space_group": "P-62m", "property": "Bader charges", "method": {"name": "r²SCAN, with Bader's analysis of the density", "program": "our DFT code", "known_error": "In our tests on over 100 crystals, our DFT code's and VASP's mean charges of an element differed by 0.01 e in the median, and by about 0.3 e at most, in perchlorates, where our DFT code's match a calculation with all the electrons."}, "notes": ["Sites are numbered by element in the order of the structure's list, and are given only where an element's atoms differ by 0.05 e or more.", "A Bader charge is not an oxidation state: in a salt it's usually smaller, and in an alloy it also counts how the atoms share the space.", "Our own script averages the atoms' charges, and gives any maximum of the density on a bond between two like atoms of a non-metal or metalloid to those atoms.", "Electrons between the atoms, as in an electride, count as an atom's unless the density has a maximum there.", "The values leave out spin–orbit coupling."], "structure": {"cell": {"a": 7.025, "c": 4.07}, "sites": [["Th", "3f", 0.4235, 0, 0], ["Ni", "1a", 0, 0, 0], ["Ni", "2d", "1/3", "2/3", 0.5], ["Al", "3g", 0.7728, 0, 0.5]], "relaxed_in": "r²SCAN", "starting_structure": "a calculated one from the Materials Project"}, "values": {"mean_charges_e": {"Th": 1.36, "Ni": -1.77, "Al": 0.41}, "charges_of_unlike_sites_e": {"Ni1": -2.39, "Ni2": -1.46}, "mean_basin_volumes_Å3": {"Th": 22.9, "Ni": 20.6, "Al": 14.6}}, "ground_state": {"method": "r²SCAN", "program": "our DFT code", "energy_above_hull_meV_per_atom": 0, "magnetic_order": "none"}, "run_times": {"this_property": ["Our DFT code, r²SCAN single point with Bader charges (9 atoms, 588 k-points): 46 s on 4 vCPUs (AMD EPYC)."]}}